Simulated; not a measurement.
{"formula": "Cu2InBS4", "space_group": "I-4", "property": "Seebeck coefficient against doping and temperature", "of": {"carriers": "holes"}, "method": {"name": "Boltzmann equation at a constant relaxation time, on r²SCAN's bands with spin–orbit coupling", "program": "The DFT code and BoltzTraP2 26.3.1", "known_error": "In our only tests with gaps over 1 eV in r²SCAN, on three oxides and TiCoSb, whose gaps reach 2.2 eV, it fell short of all 14 measured coefficients, typically by a third."}, "notes": ["BoltzTraP2 interpolated the bands from 409 k-points that symmetry leaves distinct, and misses further points near the edges by about 2 meV.", "Each mass is that of one parabolic band with as many holes and the same conductivity or Seebeck coefficient.", "The values without an axis are for grains of all orientations side by side.", "While one sign of carrier conducts, the coefficient depends on how the relaxation time changes with energy, and not on its length. The second set of values has scattering in proportion to the density of states, which in doped crystals missed measurements by more, nearly always falling short, and sometimes had the wrong sign.", "Doping only moves the Fermi level in the static crystal's bands, which is crude at 10²¹ per cm³. Phonon drag and polarons are left out, and whether the crystal can be so doped or so heated isn't calculated.", "The remaining notes are on the crystal's structure and ground state.", "r²SCAN puts Cu's and Ag's filled d levels too high, so such a compound's gap is typically 0.6 to 1.1 eV too narrow, and can close."], "caution": "Some of these results are doubtful; see the notes after them.", "structure": {"cell": {"a": 5.22, "c": 10.256}, "sites": [["Cu", "2a", 0, 0, 0], ["Cu", "2c", 0, 0.5, 0.25], ["In", "2b", 0, 0, 0.5], ["B", "2d", 0, 0.5, 0.75], ["S", "8g", 0.2027, 0.2654, 0.8564]], "relaxed_in": "r²SCAN", "starting_structure": "a calculated one, made by putting other elements into a structure from the Materials Project or the Crystallography Open Database and relaxing it with the learned potential PET-OMat"}, "values": {"net_doping_per_cm3": [1e+18, 1e+19, 1e+20, 1e+21], "seebeck_coefficient_microvolt_per_K": {"300 K": [728, 530, 333, 149], "600 K": [797, 599, 400, 204], "900 K": [826, 629, 430, 232]}, "seebeck_coefficient_with_scattering_by_density_of_states_microvolt_per_K": {"300 K": [658, 460, 268, 107], "600 K": [763, 564, 367, 181], "900 K": [671, 617, 420, 228]}, "seebeck_coefficient_by_axis_microvolt_per_K": {"a": {"300 K": [728, 530, 334, 151], "600 K": [798, 599, 401, 204], "900 K": [825, 628, 430, 231]}, "c": {"300 K": [727, 529, 332, 146], "600 K": [795, 597, 399, 202], "900 K": [826, 629, 431, 233]}}, "conductivity_over_relaxation_time_1e18_per_ohm_m_s": {"300 K": [0.019, 0.19, 1.9, 17], "600 K": [0.015, 0.15, 1.5, 14], "900 K": [0.012, 0.12, 1.2, 11]}, "conductivity_over_relaxation_time_by_axis_1e18_per_ohm_m_s": {"a": {"300 K": [0.02, 0.2, 2.0, 18], "600 K": [0.016, 0.15, 1.5, 14], "900 K": [0.013, 0.13, 1.3, 12]}, "c": {"300 K": [0.018, 0.18, 1.8, 16], "600 K": [0.014, 0.14, 1.3, 13], "900 K": [0.011, 0.11, 1.1, 10]}}, "undoped_seebeck_coefficient_microvolt_per_K": {"900 K": -612}, "undoped_seebeck_coefficient_with_scattering_by_density_of_states_microvolt_per_K": {"900 K": -789}, "undoped_seebeck_coefficient_by_axis_microvolt_per_K": {"a": {"900 K": -615}, "c": {"900 K": -606}}, "undoped_conductivity_over_relaxation_time_1e18_per_ohm_m_s": {"900 K": 0.001}, "undoped_conductivity_over_relaxation_time_by_axis_1e18_per_ohm_m_s": {"a": {"900 K": 0.001}, "c": {"900 K": 0.0009}}, "undoped_carriers_of_each_sign_per_cm3": {"900 K": 1e+16}, "fermi_level_below_the_valence_band_top_eV": {"300 K": [-0.15, -0.09, -0.03, 0.04], "600 K": [-0.37, -0.25, -0.13, 0.0], "900 K": [-0.6, -0.42, -0.24, -0.05]}, "conductivity_mass_in_electron_masses": {"300 K": [1.5, 1.5, 1.5, 1.6], "600 K": [1.9, 1.9, 1.9, 2.0], "900 K": [2.3, 2.3, 2.3, 2.5]}, "seebeck_mass_in_electron_masses": {"300 K": [6.2, 6.2, 6.2, 6.1], "600 K": [5.2, 5.2, 5.2, 5.0], "900 K": [4.4, 4.4, 4.4, 4.2]}, "highest_power_factor_over_relaxation_time_1e10_W_per_m_K2_s": {"300 K": 39, "600 K": 58, "900 K": 62}, "doping_at_that_power_factor_per_cm3": {"300 K": 8e+20, "600 K": 1e+21, "900 K": 1e+21}, "seebeck_coefficient_at_that_power_factor_microvolt_per_K": {"300 K": 164, "600 K": 204, "900 K": 232}, "gap_of_these_bands_eV": 1.54}, "ground_state": {"method": "r²SCAN", "program": "dft", "energy_above_hull_meV_per_atom": 27, "magnetic_order": "none"}, "notes_on_the_results": {"notes": ["The bands have a gap of 1.54 eV, against a gap of 1.56 eV without spin–orbit coupling.", "Within 0.3 eV of their top, the valence bands have maxima at a point near k = (0.01, 0.55, 0.01) (4 valleys, in one spin–orbit branch), at Γ (one valley, 0.01 eV lower), at a point near k = (0.02, 0.55, 0) (4 valleys, in one spin–orbit branch, 0.03 eV lower), at Γ (one valley, 0.06 eV lower) and further off at other points. Here k is in the reciprocal axes of the conventional cell. Valleys with a barrier of under 15 meV between them count as one. Where the coupling parts the spins, a valley that is named for a point may lie beside it.", "At 900 K and light doping, the undoped crystal's own electrons and holes shrink the second set's values, which then hang on the gap.", "The undoped values hang on the gap, and the coefficient above all on the assumption that electrons and holes have the same relaxation time. At 900 K they hold only for a perfect crystal, since a real one's defects can outnumber so few carriers. At 900 K the coefficient can be tens of μV/K off, since the sums count no state over 18 kT from the Fermi level. At 300 and 600 K the gap is too wide for the sums to give them.", "The highest power factor is sought among the dopings of 10¹⁷ to 10²¹ per cm³ that give the coefficient the carriers' own sign, and leave the Fermi level within 0.5 eV of the gap. At 600 and 900 K it is still rising at one of those limits."]}, "run_times": {"this_property": ["r²SCAN+SOC single point with band energies, 3 runs (8 atoms, 75 k-points): from 14 s (bands at 39 k-points) to 38 s (bands at 246 k-points) on 16 vCPUs (AMD EPYC), summing to 78 s.", "BoltzTraP2, band interpolation and Boltzmann transport (8 atoms, 14 bands, 409 irreducible k-points): 7 s on 4 vCPUs (AMD EPYC).", "BoltzTraP2, band interpolation and search for valleys (8 atoms, 14 bands, 409 irreducible k-points): 4 s on 4 vCPUs (AMD EPYC).", "Together these used 22 vCPU-minutes."]}}